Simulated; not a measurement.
{"formula": "Fe6CoPt5", "space_group": "Immm", "property": "plasma frequency and Fermi velocity", "method": {"name": "r²SCAN", "program": "The DFT code and BoltzTraP2 26.3.1", "known_error": "In our tests on 28 metals, its plasma frequencies missed the measured ones by 13% in the median and were mostly too high, most of all in the magnets Fe and FeSn, at 1.7 and 2.6 times the measured."}, "notes": ["BoltzTraP2 interpolated the bands from 1513 irreducible k-points. The sums over the Fermi surface are at 300 K, without spin–orbit coupling. The plasma frequency is Drude's, unscreened. All electrons are taken to have one mean free path λ, which isn't calculated. Correlations that make electrons heavier are left out.", "These are the figures of the magnetic order that is given, and can change much with that order.", "The remaining notes are on the crystal's structure and ground state.", "r²SCAN puts the magnetic metals Cr, Fe and Co too low in energy beside many of their compounds, so one that has been made can seem unstable, most of all where that element is among its competing phases.", "r²SCAN can give a metal moments that are too large, or that the real one lacks, and can choose the wrong order."], "structure": {"cell": {"a": 3.897, "b": 7.197, "c": 11.609}, "sites": [["Fe", "4g", 0, 0.2389, 0], ["Fe", "8l", 0, 0.2579, 0.3398], ["Co", "2b", 0, 0.5, 0.5], ["Pt", "2c", 0.5, 0.5, 0], ["Pt", "4i", 0, 0, 0.1685], ["Pt", "4j", 0.5, 0, 0.3348]], "relaxed_in": "r²SCAN", "starting_structure": "a calculated one from the Alexandria database"}, "values": {"plasma_frequency_eV": 5.56, "rms_fermi_velocity_1e5_m_per_s": 4.76, "resistivity_times_mean_free_path_1e-16_ohm_m2": 11.0, "lowest_plasma_frequency_eV": 5.39, "highest_plasma_frequency_eV": 5.65, "resistivity_times_mean_free_path_along_best_axis_1e-16_ohm_m2": 9.33, "resistivity_times_mean_free_path_along_worst_axis_1e-16_ohm_m2": 12.2, "spin_polarisation_of_current_percent": 63}, "ground_state": {"method": "r²SCAN", "program": "dft", "energy_above_hull_meV_per_atom": 41, "magnetic_order": "ferromagnetic"}, "notes_on_the_results": {"notes": ["The plasma frequency is 5.65 eV along a, 5.64 along b and 5.39 along c, with a root mean square of 5.56.", "The resistivity times λ is 9.33 × 10⁻¹⁶ Ω m² along a, 11.9 along c and 12.2 along b, with a harmonic mean of 11.0.", "The mean plasma frequency is 5.02 eV for the majority spin and 2.39 eV for the minority spin, which add in squares. In these sums the two spins have 0.11 and 0.60 states per eV and atom, with root-mean-square velocities of 10.8 and 2.23 × 10⁵ m/s. With one relaxation time, the current's spin polarisation is 63%, in favour of the majority spin."]}, "run_times": {"this_property": ["r²SCAN single point with band energies, 15 runs (12 atoms, 540 k-points, spin-polarised): from 29 s (bands at 78 k-points) to 70 s (bands at 160 k-points) on 16 vCPUs, summing to 9.9 min.", "BoltzTraP2, band interpolation and Boltzmann transport, 4 runs (12 atoms): from 37 s (17 bands, 221 irreducible k-points) to 69 s (17 bands, 1,513 irreducible k-points) on 4 vCPUs (Intel Xeon), summing to 3.1 min.", "Together these used 2.9 vCPU-hours."]}}